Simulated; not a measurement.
{"formula": "Rb3IO5", "space_group": "Cmcm", "property": "Seebeck coefficient against doping and temperature", "of": {"carriers": "holes"}, "method": {"name": "Boltzmann equation at a constant relaxation time, on r²SCAN's bands with spin–orbit coupling", "program": "The DFT code and BoltzTraP2 26.3.1", "known_error": "In our only tests with gaps over 1 eV in r²SCAN, on three oxides and TiCoSb, whose gaps reach 2.2 eV, it fell short of all 14 measured coefficients, typically by a third. Our checks add no k-points between the lines that a note describes, so a value can occasionally be off by several times what they show, above all where many bands cross near an edge, as in a supercell."}, "notes": ["Each mass is that of one parabolic band with as many holes and the same conductivity or Seebeck coefficient.", "The values without an axis are for grains of all orientations side by side.", "While one sign of carrier conducts, the coefficient depends on how the relaxation time changes with energy, and not on its length. The second set of values has scattering in proportion to the density of states, which in doped crystals missed measurements by more, nearly always falling short, and sometimes had the wrong sign.", "Doping only moves the Fermi level in the static crystal's bands, which is crude at 10²¹ per cm³. Phonon drag and polarons are left out, and whether the crystal can be so doped or so heated isn't calculated.", "The remaining notes are on the crystal's structure and ground state.", "The gap in r²SCAN is typically 20 to 30% too narrow, by our tests."], "caution": "Some of these results are doubtful; see the notes after them.", "structure": {"cell": {"a": 9.315, "b": 8.506, "c": 8.828}, "sites": [["Rb", "4c", 0, 0.197, 0.25], ["Rb", "8e", 0.2679, 0, 0], ["I", "4c", 0, 0.7369, 0.25], ["O", "4c", 0, 0.5216, 0.25], ["O", "8f", 0, 0.1639, 0.566], ["O", "8g", 0.1999, 0.741, 0.25]], "relaxed_in": "r²SCAN", "starting_structure": "a calculated one from the Materials Cloud three-dimensional crystals database, as copied in the data set Massive Atomic Diversity"}, "values": {"net_doping_per_cm3": [1e+18, 1e+19, 1e+20, 1e+21], "seebeck_coefficient_microvolt_per_K": {"300 K": [762, 564, 366, 176], "600 K": [818, 620, 421, 223], "900 K": [840, 641, 443, 242]}, "seebeck_coefficient_with_scattering_by_density_of_states_microvolt_per_K": {"300 K": [717, 518, 322, 142], "600 K": [809, 610, 413, 219], "900 K": [838, 640, 441, 243]}, "seebeck_coefficient_by_axis_microvolt_per_K": {"a": {"300 K": [747, 548, 350, 158], "600 K": [828, 630, 432, 237], "900 K": [861, 662, 464, 266]}, "b": {"300 K": [745, 547, 349, 159], "600 K": [831, 632, 434, 240], "900 K": [866, 668, 470, 272]}, "c": {"300 K": [772, 574, 376, 185], "600 K": [812, 614, 415, 214], "900 K": [824, 626, 427, 225]}}, "conductivity_over_relaxation_time_1e18_per_ohm_m_s": {"300 K": [0.002, 0.02, 0.19, 1.7], "600 K": [0.0012, 0.012, 0.12, 1.1], "900 K": [0.00091, 0.0091, 0.09, 0.86]}, "conductivity_over_relaxation_time_by_axis_1e18_per_ohm_m_s": {"a": {"300 K": [0.0012, 0.012, 0.12, 0.99], "600 K": [0.00073, 0.0073, 0.073, 0.67], "900 K": [0.00059, 0.0059, 0.059, 0.57]}, "b": {"300 K": [0.00097, 0.0097, 0.095, 0.78], "600 K": [0.00058, 0.0058, 0.058, 0.54], "900 K": [0.00048, 0.0048, 0.048, 0.46]}, "c": {"300 K": [0.0037, 0.037, 0.36, 3.3], "600 K": [0.0023, 0.023, 0.23, 2.2], "900 K": [0.0017, 0.017, 0.16, 1.5]}}, "fermi_level_below_the_valence_band_top_eV": {"300 K": [-0.18, -0.12, -0.06, 0.01], "600 K": [-0.41, -0.29, -0.17, -0.04], "900 K": [-0.65, -0.47, -0.29, -0.1]}, "conductivity_mass_in_electron_masses": {"300 K": [14, 14, 15, 17], "600 K": [23, 23, 23, 25], "900 K": [31, 31, 31, 33]}, "seebeck_mass_in_electron_masses": {"300 K": [8.0, 8.0, 8.0, 7.7], "600 K": [6.2, 6.2, 6.2, 5.8], "900 K": [4.9, 4.9, 4.8, 4.6]}, "highest_power_factor_over_relaxation_time_1e10_W_per_m_K2_s": {"300 K": 5.2, "600 K": 5.6, "900 K": 5.0}, "doping_at_that_power_factor_per_cm3": {"300 K": 9e+20, "600 K": 1e+21, "900 K": 1e+21}, "seebeck_coefficient_at_that_power_factor_microvolt_per_K": {"300 K": 182, "600 K": 223, "900 K": 242}, "gap_of_these_bands_eV": 2.71}, "ground_state": {"method": "r²SCAN", "program": "dft", "energy_above_hull_meV_per_atom": 0, "magnetic_order": "none"}, "notes_on_the_results": {"notes": ["The holes are so heavy that they may hop rather than move in bands, which the calculation assumes.", "The bands have a gap of 2.71 eV, against a gap of 2.70 eV without spin–orbit coupling.", "Within 0.3 eV of their top, the valence bands have maxima at Γ (one valley), at the zone-boundary point k = (1, 0, 0.5) (one valley, 0.07 eV lower) and at the zone-boundary point k = (0, 0, 0.5) (one valley, shared by 2 bands, 0.20 eV lower). Here k is in the reciprocal axes of the conventional cell. Valleys with a barrier of under 15 meV between them count as one. Where two bands cross, the interpolation can make the crossing look like a valley.", "The sums count the calculated bands' states within 1.2 eV of the band edges, with BoltzTraP2's limit on the Fermi function's argument (fd._FD_XMAX) set to 60. For the second set, our script finds the mean squared velocity at each energy in bins of 0.005 meV, on up to eight randomly shifted k-meshes.", "BoltzTraP2 interpolated the bands from 227 k-points that symmetry leaves distinct, and misses further points near the edges by about 1 meV. The crystal's lattice planes lie up to 8.8 Å apart, so each k-point near a band edge was put on a line of 12 across the zone, at right angles to those planes. As a check, the sums were repeated with lines of half as many, and with a Fourier series that is smoother from one line to the next, each time with other random shifts. That changes the given tables of Seebeck coefficients and conductivities by 4% or less, with a coefficient's size taken as at least 86 μV/K and at most 500.", "The highest power factor is sought among the dopings of 10¹⁷ to 10²¹ per cm³ that give the coefficient the carriers' own sign, and leave the Fermi level within 0.5 eV of the gap. At 600 and 900 K it is still rising at one of those limits."]}, "run_times": {"this_property": ["r²SCAN+SOC single point with band energies, 3 runs (18 atoms, 32 k-points): from 17 s (bands at 53 k-points) to 19 s (bands at 26 k-points) on 16 vCPUs (AMD EPYC), summing to 54 s.", "r²SCAN+SOC single point with band energies (18 atoms, 32 k-points, bands at 161 k-points): 2.1 min on 16 vCPUs (Intel Xeon).", "BoltzTraP2, band interpolation and Boltzmann transport, 3 runs (18 atoms, 12 bands): from 9 s (227 irreducible k-points) to 11 s (145 irreducible k-points) on 4 vCPUs (AMD EPYC), summing to 31 s.", "BoltzTraP2, band interpolation and search for valleys (18 atoms, 12 bands, 72 irreducible k-points): 2 s on 4 vCPUs (Intel Xeon).", "Together these used 50 vCPU-minutes."]}}